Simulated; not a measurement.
{"formula": "La8PtAu2", "space_group": "C2/m", "property": "Mössbauer parameters", "of": {"nucleus": "197Au"}, "method": {"name": "r²SCAN", "program": "dft", "known_error": "Those of linear gold(I) were 11 to 38% too small, and those of square-planar gold(III) up to 1.9 mm/s off, most of all where the measured one is near zero."}, "notes": ["Spin–orbit coupling is left out, which can move the gradients at and beside Pt and Au. In our tests it moved some heavy elements' by next to nothing, and Bi's in Bi₂Se₃ by over half.", "The line was fitted to shifts from −1.47 to +2.45 mm/s, so one outside that range may be further off."], "structure": {"cell": {"a": 19.336, "b": 5.26, "c": 7.059, "beta": 108.97}, "sites": [["La", "4i", 0.0899, 0, 0.4623], ["La", "4i", 0.1696, 0, 0.0126], ["La", "4i", 0.2966, 0, 0.6525], ["La", "4i", 0.4777, 0, 0.2022], ["Pt", "2a", 0, 0, 0], ["Au", "4i", 0.3296, 0, 0.2562]], "relaxed_in": "r²SCAN", "starting_structure": "a calculated one from the Alexandria database"}, "values": {"sites": {"Au": {"isomer_shift_mm_per_s": null, "quadrupole_splitting_mm_per_s": 2.53, "Vzz_1e21_V_per_m2": 23.3, "asymmetry": 0.37, "Vzz_axis": "towards a neighbouring La"}}}, "ground_state": {"method": "r²SCAN", "program": "dft", "energy_above_hull_meV_per_atom": null, "magnetic_order": "none"}, "notes_on_the_results": {"notes": ["The parameters are for atoms at rest. Velocities are for the γ ray of 77.3 keV. The splitting has the sign of eQVzz, for the ground level's tabulated quadrupole moment Q of +547 mb (Stone, IAEA, INDC(NDS)-0833, 2021).", "At Au the isomer shift comes out as +6.67 mm/s.", "By Löwdin's projections in the DFT code, Au's d orbitals hold 9.50 electrons, and dxy + dx²−y² − (dxz + dyz)/2 − dz² is +0.01, with z along the axis of Vzz. These counts move charge from anions to cations, so they compare only between sites with like neighbours, and to about 0.03 electron. A positive imbalance makes Vzz more positive, but uneven p orbitals, which aren't counted, often outweigh it.", "The isomer shift is against a source in Pt, from the density at the nucleus by a straight line that is fitted to the measured shifts of 12 sites. It misses those by nearly a fifth of their range, so the shift isn't given as a value.", "The remaining notes are on the crystal's structure and ground state.", "We don't give the energy above the hull, which is in doubt."]}, "run_times": {"this_property": ["r²SCAN single point with electric field gradients (11 atoms, 576 k-points): 2.6 min on 4 vCPUs (Intel Xeon).", "r²SCAN single point with electric field gradients on a coarser k-mesh as a check (11 atoms, 288 k-points): 62 s on 4 vCPUs (Intel Xeon).", "r²SCAN single point (11 atoms, 288 k-points): 25 s on 16 vCPUs (AMD EPYC).", "Together these used 21 vCPU-minutes."]}}